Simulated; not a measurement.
{"formula": "LaZnAsSe", "space_group": "R-3m", "property": "relaxed structure and formation energy", "method": {"name": "r²SCAN+rVV10", "program": "dft", "known_error": "On layered crystals in our tests, it missed measured formation enthalpies by 0.08 eV per atom and volumes by 1.9% on average. Its competing phases and elements may have used any of our builds. Put on one zero, their energies agreed within 0.13 meV per atom in nine of ten, but about one magnetic run in fifty ended in another state."}, "notes": ["The hull is built from a list of measured and predicted phases of these elements, in the same method. Most of those were relaxed by a learned potential and then loosely by DFT, which in a few left the potential's cell as it was.", "Our list of phases has no other structure of this formula, so none was compared."], "caution": "Some of these results are doubtful; see the notes after them.", "structure": {"cell": {"a": 4.312, "c": 39.488}, "sites": [["La", "6c", 0, 0, 0.093], ["Zn", "6c", 0, 0, 0.3096], ["As", "6c", 0, 0, 0.3745], ["Se", "6c", 0, 0, 0.2048]], "relaxed_in": "r²SCAN+rVV10", "before_relaxation": {"source": "a calculated one from the Alexandria database", "space_group": "R-3m", "cell": {"a": 4.354, "c": 41.51}, "sites": [["La", "6c", 0, 0, 0.0891], ["Zn", "6c", 0, 0, 0.3106], ["As", "6c", 0, 0, 0.3732], ["Se", "6c", 0, 0, 0.2105]]}}, "values": {"formation_energy_eV_per_atom": -1.271, "energy_above_hull_meV_per_atom": 128, "cohesive_energy_eV_per_atom": 4.19, "band_gap_eV": 0.48, "gap_is_direct": true, "least_direct_gap_eV": 0.48, "density_g_per_cm3": 5.61, "volume_Å3_per_atom": 26.5, "magnetic_order": "none", "dimensions_of_bonding": 2, "is_polar": false, "nearest_neighbours_Å": {"Zn–As": 2.56, "La–Se": 2.86}, "neighbours": {"La": "3 Se at 2.86 Å and 3 As at 3.22 Å [LaSe₃As₃ octahedron, angles 84 to 98°]", "Zn": "4 As (1 at 2.56 and 3 at 2.58 Å) and 3 Zn at 3.11 Å [ZnAs₄ tetrahedron, angles 105 to 113°]", "As": "4 Zn (1 at 2.56 and 3 at 2.58 Å) and 3 La at 3.22 Å", "Se": "3 La at 2.86 Å"}, "shortest_distances_of_other_pairs_Å": {"La–Zn": 3.7}, "lowest_mixture_of_other_formulas": [{"formula": "LaZn3As3", "space_group": "Pnma", "share_of_atoms": 0.583, "formation_energy_eV_per_atom": -0.715, "structure_is_from": "the Materials Project"}, {"formula": "La2Se3", "space_group": "Pnma", "share_of_atoms": 0.417, "formation_energy_eV_per_atom": -2.356, "structure_is_by_analogy": true}], "energy_above_that_mixture_meV_per_atom": 128}, "notes_on_the_results": {"notes": ["DFT reaches this structure both by itself and after a learned potential has taken the relaxation's first steps. No distortion of lower symmetry was looked for, except any that an order of spins or orbitals brings, so the crystal may be unstable against one.", "With a gap as narrow as this crystal's, r²SCAN+rVV10 can put the wrong valley lowest, as it does in Ge.", "Through its 3 As and 3 Se, La shares edges with 6 La and 3 Zn, and corners with 6 Zn. Through its 4 As, Zn shares edges with 3 La and 3 Zn, and corners with 6 La and 6 Zn (Zn–As–Zn 113°).", "The strongest bonds, judged by their lengths, form layers, and the shortest contact between those is Se–Se at 3.91 Å.", "The formation energy is relative to double hcp La, hcp Zn, grey As and trigonal Se.", "No moments survive from a start with parallel spins.", "The band gap is direct, at Γ. The conduction bands are as low at the zone-boundary point k = (0, 0, 1.5), to within 0.01 eV. Here k is in the reciprocal axes of the conventional cell.", "In r²SCAN+rVV10, a gap as narrow as this crystal's is often half the real one, or less."]}, "run_times": {"relaxation_and_ground_state": ["The learned potential PET-MAD, first guess at the structure, which DFT may not use (8 atoms): 18 s on 4 vCPUs (AMD EPYC).", "r²SCAN+rVV10 single point, 4 runs (8 atoms): from 10 s to 12 s (both of those: 200 k-points) on 4 vCPUs (AMD EPYC), summing to 45 s.", "r²SCAN+rVV10 relaxation, 3 runs (8 atoms): from 13 s (49 k-points, 5 steps) to 22 s (100 k-points, 7 steps) on 4 vCPUs (AMD EPYC), summing to 48 s.", "r²SCAN+rVV10 relaxation (8 atoms, 196 k-points, 3 steps): 8 s on 16 vCPUs (AMD EPYC).", "r²SCAN+rVV10 single point with band energies (8 atoms, 98 k-points, bands at 88 k-points): 8 s on 16 vCPUs (AMD EPYC).", "r²SCAN+rVV10 single point with band energies, 2 runs (8 atoms, 98 k-points): 8 s (bands at 13 k-points) and 11 s (bands at 15 k-points) on 4 vCPUs (AMD EPYC).", "Together these used 13 vCPU-minutes."]}}